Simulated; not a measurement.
{"title": "A matched pair for the selective deposition of Ru: RuO₄, with no inhibitor, on Ru(0001) and on crystalline HfO₂", "precursor": "RuO₄ [ruthenium tetroxide]", "co-reactant": "H₂ [hydrogen]", "series": ["Selective deposition: each precursor, with no inhibitor, on two surfaces. The first is bare Ru(0001), and the second is hydroxylated monoclinic HfO₂(-111), with 2.3 terminal OH and 2.3 bridging OH per nm²", "Selective deposition: RuO₄ [ruthenium tetroxide], with no inhibitor, on two surfaces. The first is bare Ru(0001), and the second is each member in turn"], "method": "Plane-wave PAW DFT, on periodic slabs. Learned potentials quenched any glass and proposed the poses and paths, and r²SCAN+rVV10 refined the lowest, so it gives the structures, bond lengths and charges. The other functionals' energies are single points on those structures, with hybrids only where the slab has a gap. A lower pose or path may exist, and only a few sorts of first reaction were searched.", "known_errors": "Such calculations failed our test of whether they predict a measured selectivity. A kinetic rule, which we fixed beforehand, turned their energies into a call of growth on one surface, on the other, or with no selectivity. It was right for 22 of 50 published cases (44%), where always saying “no selectivity” is right for 25. Of the 25 selective cases it got 6 and had 3 backwards, and it called 9 of the other 25 selective. Where all the functionals agreed it was right for 19 of 38. On 24 further cases it got 11, as does that same guess. This tests the slabs, the energies and that rule together, and says nothing of any one energy's accuracy. The simpler comparisons of rates that are given here weren't tested themselves, and neither they nor the methods' agreement should be read as a forecast of whether or where a film grows. Each surface is one small, ideal patch, which is taken to stay as it is. A rate is that of the most reactive site that was found, however scarce, so a face with few such sites can seem as reactive as one with many. Steps, grain boundaries, dirt, later reactions, the precursor's decomposition in the gas and the growth of nuclei are left out, so a ratio of first steps' rates isn't a film's selectivity. This method's transition states missed our check against measurements: r²SCAN+rVV10 put 18 of 19, mostly of small molecules on silicon and metals, lower against the gas than experiments do, and was off by 0.38 eV on average (76% of their mean size, or 3.7 decades in a rate at 250 °C), and rev-vdW-DF2 by 0.30 eV (59%). A second check judged r²SCAN+rVV10's mean errors by pass marks that we fixed beforehand. Its measurements are mostly of small molecules, and its desorptions mostly of weakly bound ones, near 200 K. The 55 free-energy barriers to desorption from metals were 22% off, mostly too high, which passes, but is no better than guessing one value for all (rev-vdW-DF2 was 30% off, mostly too low, and misses). Without Au and Ag r²SCAN+rVV10's error is 32%, which would miss. The 31 on bare oxides and graphite were 18% off, which passes (rev-vdW-DF2 was 29% off, and misses). The 20 prefactors of desorption were 1.5 decades off, mostly too high, which only just passes, but is no better than guessing one value for all. The 16 free-energy barriers to a first reaction on metals were 26% off, mostly too low, which misses (rev-vdW-DF2 was 26% off, mostly too low, and misses). The 14 free-energy barriers to a layer's decomposition on metals were 51% off, mostly too high, which misses, and is no better than guessing one value for all (rev-vdW-DF2 was 50% off, and misses). The worst was four times too high, in a perfect layer that left its fragments no free site, and 3 more layers gave no value. The 10 chances that a precursor reacts at a collision were 4.2 decades off, too high in 8, which misses, and is no better than guessing one value for all (rev-vdW-DF2 was 4.0 decades off, too high in 8, and misses). About half of those references are our estimates from the dose that saturates a face, whereas the calculation is for its best site. The 12 chances that H₂ or CH₄ reacts at a collision with a metal were 1.6 decades off, too high in 12, which passes (rev-vdW-DF2 was 1.0 decades off, too high in 10, and passes). The 43 full layers' densities were 27% off, which misses. On metals the outcome was right for 42 of 43 molecules that react on heating, and 18 of 27 that leave whole, which misses. Another 5 of its slowest cases hadn't ended. No rate was checked for a precursor of Mo, Ru or Hf, on a native oxide, or for any precursor on a layer.", "definitions": "Energies are electronic ones, in eV, with no zero-point term. A binding energy, a top and a reaction energy count from the surface and the molecule apart, and are negative where they lie lower. A reaction's top is its highest saddle, or what stands in for one, and its products may lie higher still. Its barrier is that top above the whole molecule's bound state, as it's given. No barrier was searched between that state and the gas or a path's start, so the desorption barrier is taken as the binding's size. A reaction's values are those of the site where its path was followed, and its product may lie lower at another. A table of the fastest reaction's rates takes each method's own fastest at each temperature. A star marks what is bound to the surface, and ·H a molecule or ligand that has taken up a hydrogen.", "rates": {"about": "Rates are by transition-state theory, from each named method's energies on r²SCAN+rVV10's structures, with a value for each temperature. The spread is the range of the methods' logarithms. rev-vdW-DF2 and optB88-vdW are close kin, so their agreement shows little. Gases are ideal, with their translation, rigid rotation, symmetry number and spin. Calculated vibrations are r²SCAN+rVV10's harmonic ones, of the whole molecule and of the surface's light atoms that it engages. A small imaginary one counts as real, and any under 50 cm⁻¹ is raised to that. Every site is taken to cover 0.2 nm², to match the calculated one, to ignore its neighbours and to trap each molecule that strikes it while it's empty. Desorption follows from that by detailed balance. “At once” marks a constant over kT/h, about 10¹³ s⁻¹, where this theory fails and no spread is given. A reaction's rate is how fast an unreacted site is converted for good, if that were its only reaction. A product can fall back until its by-product leaves, or until a further step uses it up, which is assumed to take a second. Only the time that a site spends unreacted is counted, so a rate can exceed that step's. An H atom that splits off an arriving molecule on a metal is assumed not to return. The rate includes the wait for a molecule, so it can't exceed the collisions, and methods that all reach that limit may still differ on the barrier. Tunnelling, other conformers and a weakly bound molecule's free gliding are left out, so the spread isn't the whole error. These are single steps on an ideal face, and not rates of growth.", "celsius": [150, 250, 350], "pressures_Pa": {"precursor": 10, "co-reactant": 100}}, "surfaces": {"Ru(0001)": {"is": "bare Ru(0001)", "work_function_eV": {"r²SCAN+rVV10": 5.15}}, "crystalline HfO₂": {"is": "hydroxylated monoclinic HfO₂(-111), with 2.3 terminal OH and 2.3 bridging OH per nm²", "note": "A terminal OH can lean over to bridge two Hf at almost no change of energy, so an adsorbate can move it. On the like face of ZrO₂ every OH is bridging.", "slab's_band_edges_from_the_vacuum_eV": {"r²SCAN+rVV10": {"highest_filled": -7.01, "lowest_empty": -2.15}, "HSE06-D3(BJ)": {"highest_filled": -7.74, "lowest_empty": -1.76}}}}, "precursor_on_the_clean_surfaces": {"Ru(0001)": {"cell": "1.01 nm², 64 atoms before the gas, 3×3 k-points and 540 eV", "doubts": ["Some of these results are doubtful; see the notes after them."], "whole_molecule": {"held_by": "9 bonds between its O and the face's Ru and 1 bond between its Ru and the face's Ru", "shortest_distances_Å": {"its O to the face's Ru": 2.13, "its Ru to the face's Ru": 2.78}, "its_most_stretched_bond": "Ru–O, by 17%", "bader_charge_of_the_bound_molecule_e": -1.9, "binding_energy_eV": {"r²SCAN+rVV10": -4.76, "rev-vdW-DF2": -4.09, "optB88-vdW": -4.15, "spread": "0.67 eV (14%)"}, "vibrations": "calculated", "desorption": {"log10_prefactor_per_second_at_250_C": 16.8, "log10_rate_constant_per_second": {"r²SCAN+rVV10": [-39.2, -28.5, -21.2], "rev-vdW-DF2": [-31.1, -21.9, -15.7], "optB88-vdW": [-31.9, -22.5, -16.2], "spread": [8.1, 6.6, 5.5]}}}, "fastest_reaction_by_r²SCAN+rVV10_at_250_C": {"equation": "RuO₄ → RuO₃* + O*", "doubts": ["Some of these results are doubtful; see the notes after them."], "sort": "scission of its Ru–O bond", "lengths_at_its_top_Å": {"Ru–O, parting": 2.31}, "bader_charge_of_the_gas's_atoms_at_its_end_e": -2.4, "barrier_eV": "Its top lies below the bound state that is given.", "top_eV": {"r²SCAN+rVV10": -5.26, "rev-vdW-DF2": -4.54, "optB88-vdW": -4.56, "spread": "0.72 eV (14%)"}, "reaction_energy_eV": {"r²SCAN+rVV10": -5.64, "rev-vdW-DF2": -4.83, "optB88-vdW": -4.86, "spread": "0.81 eV (14%)"}, "vibrations": "calculated", "notes_on_the_results": {"doubts": ["One of its bonds parts where no saddle was located, so its saddle is that of another stage.", "Its reaction energy is that of a lower form of the product, to which no way was calculated."]}}, "log10_rate_of_the_fastest_reaction_per_site_per_second": {"r²SCAN+rVV10": [4.3, 4.3, 4.2], "rev-vdW-DF2": [4.3, 4.3, 4.2], "optB88-vdW": [4.3, 4.3, 4.2], "spread": [0.0, 0.0, 0.0]}, "notes_on_the_results": {"doubts": ["The search for poses also met a reacted state (RuO₄ → RuO₂* + O* + O*) at about -6.7 eV in r²SCAN+rVV10, below the bound molecule and every product on the surface that is given. No path to it is given, so the molecule may be held more firmly than these values and rates suggest.", "One of its paths starts from a minimum at about -5.3 eV in r²SCAN+rVV10, which lies below the bound molecule but wasn't counted as whole. A molecule that settles there is held more firmly, and may face higher barriers, than is given."]}}, "crystalline HfO₂": {"cell": "1.31 nm², 126 atoms before the gas, 1×1 k-points and 540 eV", "whole_molecule": {"held_by": "2 bonds between its O and the face's Hf and 2 bonds between its Ru and the face's O", "shortest_distances_Å": {"its O to the face's Hf": 2.14, "its Ru to the face's O": 2.14}, "its_most_stretched_bond": "Ru–O, by 7%", "bader_charge_of_the_bound_molecule_e": -0.32, "binding_energy_eV": {"r²SCAN+rVV10": -1.52, "rev-vdW-DF2": -1.07, "optB88-vdW": -1.23, "HSE06-D3(BJ)": -1.19, "ωB97M-V": -1.13, "spread": "0.45 eV (30%)"}, "vibrations": "calculated", "desorption": {"log10_prefactor_per_second_at_250_C": 17.8, "log10_rate_constant_per_second": {"r²SCAN+rVV10": [0.9, 4.2, 6.3], "rev-vdW-DF2": [6.2, 8.5, 10.0], "optB88-vdW": [4.4, 7.0, 8.7], "HSE06-D3(BJ)": [4.9, 7.4, 9.1], "ωB97M-V": [5.6, 8.0, 9.5], "spread": [5.3, 4.3, 3.7]}}}, "fastest_reaction_by_r²SCAN+rVV10_at_250_C": {"equation": "O–H* + RuO₄ → O–RuO₃(OH)*", "doubts": ["Some of these results are doubtful; see the notes after them."], "sort": "addition of the face's O–H to its oxo ligand", "lengths_at_its_top_Å": {"O–H, parting": 1.21, "H–O, forming": 1.24, "Ru–O, forming": 2.02}, "bader_charge_of_the_gas's_atoms_at_its_end_e": -0.53, "barrier_eV": {"r²SCAN+rVV10": 1.22, "rev-vdW-DF2": 1.12, "optB88-vdW": 1.17, "HSE06-D3(BJ)": 1.21, "ωB97M-V": 1.33, "spread": "0.21 eV (17%)"}, "top_eV": {"r²SCAN+rVV10": -0.3, "rev-vdW-DF2": 0.05, "optB88-vdW": -0.06, "HSE06-D3(BJ)": 0.02, "ωB97M-V": 0.2, "spread": "0.50 eV (167%)"}, "reaction_energy_eV": {"r²SCAN+rVV10": -1.07, "rev-vdW-DF2": -0.67, "optB88-vdW": -0.81, "HSE06-D3(BJ)": -0.76, "ωB97M-V": -0.64, "spread": "0.43 eV (40%)"}, "vibrations": "calculated", "log10_prefactor_per_second_at_250_C": 13.1, "notes_on_the_results": {"doubts": ["By r²SCAN+rVV10 at 250 °C its product mostly falls back, so its rate rests on the assumed further step, and would be higher if that is quicker.", "Bonds changed as its surface was relaxed, so that may differ from its description.", "A path with a saddle 0.14 eV lower was passed over, for its poorer product or its other stages."]}}, "log10_rate_of_the_fastest_reaction_per_site_per_second": {"r²SCAN+rVV10": [-5.3, -4.5, -5.7], "rev-vdW-DF2": [-6.7, -8.0, -8.9], "optB88-vdW": [-5.2, -6.6, -7.7], "HSE06-D3(BJ)": [-5.7, -7.2, -8.2], "ωB97M-V": [-7.1, -8.3, -9.2], "spread": [1.9, 3.8, 3.5]}}}, "co_reactant_on_the_clean_surface": {"Ru(0001)": {"cell": "1.01 nm², 64 atoms before the gas, 3×3 k-points and 510 eV", "doubts": ["Some of these results are doubtful; see the notes after them."], "whole_molecule": {"held_by": "2 bonds between its H and the face's Ru", "shortest_distances_Å": {"its H to the face's Ru": 1.7}, "its_most_stretched_bond": "H–H, by 28%", "bader_charge_of_the_bound_molecule_e": -0.07, "binding_energy_eV": {"r²SCAN+rVV10": -0.68, "rev-vdW-DF2": -0.51, "optB88-vdW": -0.43, "spread": "0.25 eV (37%)"}, "vibrations": "calculated", "desorption": {"log10_prefactor_per_second_at_250_C": 14.7, "log10_rate_constant_per_second": {"r²SCAN+rVV10": [7.1, 8.5, 9.5], "rev-vdW-DF2": [9.1, 10.2, 10.9], "optB88-vdW": [10.1, 11.0, 11.6], "spread": [3.0, 2.5, 2.1]}}}, "fastest_reaction_by_r²SCAN+rVV10_at_250_C": {"equation": "H₂ → H* + H*", "doubts": ["Some of these results are doubtful; see the notes after them."], "sort": "scission of its H–H bond", "lengths_at_its_top_Å": {"H–H, parting": 1.17}, "bader_charge_of_the_gas's_atoms_at_its_end_e": -0.56, "barrier_eV": {"r²SCAN+rVV10": 0.02, "rev-vdW-DF2": 0.03, "optB88-vdW": 0.04, "spread": "0.02 eV"}, "top_eV": {"r²SCAN+rVV10": -0.66, "rev-vdW-DF2": -0.48, "optB88-vdW": -0.38, "spread": "0.28 eV (42%)"}, "reaction_energy_eV": {"r²SCAN+rVV10": -1.38, "rev-vdW-DF2": -1.17, "optB88-vdW": -1.04, "spread": "0.34 eV (25%)"}, "vibrations": "calculated", "notes_on_the_results": {"doubts": ["By r²SCAN+rVV10 at 250 °C its H could return within a second, so its rate holds only if that H is carried off."]}}, "log10_rate_of_the_fastest_reaction_per_site_per_second": {"r²SCAN+rVV10": [6.3, 6.2, 6.2], "rev-vdW-DF2": [6.3, 6.2, 6.2], "optB88-vdW": [6.3, 6.2, 6.2], "spread": [0.0, 0.0, 0.0]}, "notes_on_the_results": {"doubts": ["The bound molecule has a bond far longer than in the gas (H–H, by 28%), so it's only loosely called whole."]}}}, "comparison": {"about": "These are calculated steps on ideal slabs, and no forecast of whether or where a film grows, even where the methods agree. A rule that we built on such steps called 22 of 50 published cases of selective deposition rightly (44%), where always saying “no selectivity” gets 25. What follows comes from the same states as the rates above. The precursor's uptake is how often an empty site gains it for at least a second. Where the bound molecule stays that long, every collision is assumed to count, less any that a calculated saddle before that state turns back. Otherwise it's the collisions times the chance of its likeliest reaction that leaves its central atom there. It has a range where a product can fall back or carry that atom off, or where the whole molecule, if it ignored its neighbours, would fill most sites but leaves within a second, as the further step that uses that state up takes a second or no time. Where r²SCAN+rVV10 has a by-product leave within that second, its calculated exit is the further step, and gives no range.", "log10_of_the_precursor's_uptake_on_Ru(0001)_over_that_on_crystalline HfO₂": {"r²SCAN+rVV10": ["0.0 to 6.2", "0.0 to 8.4", "2.1 to 9.9"], "rev-vdW-DF2": ["5.1 to 11.0", "5.0 to 12.3", "5.0 to 13.2"], "optB88-vdW": ["3.8 to 9.2", "4.0 to 10.9", "4.1 to 11.9"], "spread": [5.1, 5.0, 3.3]}, "at_250_C": "By r²SCAN+rVV10, on Ru(0001) the precursor binds by 4.8 eV and stays, and is assumed to be taken up at every collision, which is an upper limit, as any barrier on its way in is left out. On crystalline HfO₂ the precursor is taken up by reacting (O–H* + RuO₄ → O–RuO₃(OH)*), at about 10^-4 s⁻¹, or at about 10^4 s⁻¹ if the whole molecule, which fills most sites but leaves within a second, is used up at once. On crystalline HfO₂ that reaction may have an easier way than the one that is given, so the rate may be too low. Its calculated uptake is left undecided between the two by r²SCAN+rVV10, but at least tenfold faster on Ru(0001) by rev-vdW-DF2 and optB88-vdW."}}